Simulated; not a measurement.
{"formula": "Cu6Au5Ga", "space_group": "Cmmm", "property": "electric field gradients and quadrupole couplings", "method": {"name": "r²SCAN", "program": "dft", "known_error": "In our tests on 74 crystals, 83 quadrupole couplings of various elements lay typically 10% from the measured ones, and within 25% four times in five, though small ones can be far off."}, "notes": ["Spin–orbit coupling is left out, which can move the gradients at and beside Au. In our tests it moved some heavy elements' by next to nothing, and Bi's in Bi₂Se₃ by over half."], "caution": "Some of these results are doubtful; see the notes after them.", "structure": {"cell": {"a": 3.984, "b": 11.936, "c": 7.24}, "sites": [["Cu", "4k", 0, 0, 0.2513], ["Cu", "8n", 0, 0.3357, 0.2538], ["Au", "2b", 0.5, 0, 0], ["Au", "4i", 0, 0.1674, 0], ["Au", "4j", 0, 0.1622, 0.5], ["Ga", "2c", 0.5, 0, 0.5]], "relaxed_in": "r²SCAN", "starting_structure": "a calculated one from the Alexandria database"}, "values": {"sites": null}, "ground_state": {"method": "r²SCAN", "program": "dft", "energy_above_hull_meV_per_atom": 15, "magnetic_order": "none"}, "notes_on_the_results": {"notes": ["The gradients are for atoms at rest. Vzz is the tensor's principal value of largest size, in 10²¹ V/m², and η its asymmetry. C_Q is the size of eQVzz/h, for ¹⁹⁷Au, which has spin 3/2 and Q = +547 mb (Stone, IAEA, INDC(NDS)-0833, 2021). A site's number counts its element's sites in the structure's order. None is given as a value, since a gradient at Au didn't settle.", "At Au1, Vzz = +7.99 along c and η = 0.08, so ¹⁹⁷Au has C_Q = 106 MHz and its NQR line at 52.9 MHz. A coarser mesh of k-points changes it by 6%.", "At Au2, Vzz = +9.22 along c and η = 0.07, so ¹⁹⁷Au has C_Q = 122 MHz and its NQR line at 61.0 MHz. A coarser mesh of k-points changes it by 6%.", "The gradient at Au3 didn't settle, since its Vzz of about −0.34 changes by 0.86 on a coarser mesh of k-points.", "By Löwdin's projections, Au1's d orbitals hold 9.75 electrons, and dxy + dx²−y² − (dxz + dyz)/2 − dz² is −0.01, with z along the axis of Vzz; Au2's d orbitals hold 9.75 electrons, and dxy + dx²−y² − (dxz + dyz)/2 − dz² is −0.01, with z along the axis of Vzz. These counts move charge from anions to cations, so they compare only between sites with like neighbours, and to about 0.03 electron. A positive imbalance makes Vzz more positive, but uneven p orbitals, which aren't counted, often outweigh it.", "Vzz at other sites: Cu1 −1.60 (with η = 0.95, so of unsure sign), Cu2 +1.56, Ga −0.67.", "At another element's site that isn't called unsure, a coarser mesh of k-points may change the gradient by up to a quarter, or by 0.04 × 10²¹ V/m² where it is small.", "The remaining notes are on the crystal's structure and ground state.", "The crystal's relaxation began in space group P2/m with 12 atoms in the primitive cell, and ended within 0.03 Å of the higher symmetry of space group Cmmm."]}, "run_times": {"this_property": ["r²SCAN single point with electric field gradients, 2 runs (12 atoms, 800 eV cutoff): 42 s (540 k-points) and 76 s (1,120 k-points) on 16 vCPUs (AMD EPYC).", "r²SCAN single point (12 atoms, 540 k-points): 19 s on 16 vCPUs (AMD EPYC).", "Together these used 37 vCPU-minutes."]}}